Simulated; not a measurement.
{"material": "amorphous Ta₆₉Si₂₃Al₈ oxide", "family": "amorphous high-κ oxides", "design": {"base": "Ta", "second": "Si", "second_percent": 23, "third": "Al", "third_percent": 8, "fourth": null, "fourth_percent": 0, "nitrogen": 0}, "nominal_atomic_percent": {"Al": 2.42, "O": 69.74, "Si": 6.96, "Ta": 20.88}, "method": "One cell of this glass, which learned potentials quenched from the melt and DFT then relaxed. One cell's values scatter about the glass's. Springs kept the hot anions from pairing. So fast a quench leaves more disorder than a real glass has, and the composition may really crystallise or unmix. VASP then calculated the cells in r²SCAN+rVV10 at one k-point, without spin. A cell counts as relaxed if no force is over 0.15 eV/Å. A learned potential proposes how the ions follow a strain or a field, and directions in which it slides are pinned. That can leave one cell's modulus a fifth too high. The moduli are Voigt's averages, an upper bound. Neighbours are counted within 1.32 times the cation's usual distance to its three nearest anions, and their means are over the cations. The mean bond length averages each kind of bond's median. The formation energy is from the elements' crystals and molecules, whose runs had their own cutoff and k-meshes, with no correction. The electrons' responses are plain r²SCAN's. The spectrum is of independent electrons on a finer mesh, with the empty bands raised by HSE06's shift. Tauc's line is fitted where α is 30,000 to 200,000 per cm, and no gap is given where it ends well below the cells' lowest transitions. The index is at 633 nm, from ε∞ in a finite field, with that spectrum's dispersion.", "check_against_measurements": {"summary": "Against measurements on dense films and bulk glasses of oxides and oxynitrides, this method's mean error, and its root-mean-square error in a change, were: density 1% low and 5% (45 cases); Young's modulus 18% low and 21% (29 cases); index 1% high and 3% (34 cases); dielectric constant κ 3% low and 37% (76 cases); Tauc gap 13% low and 23% (31 cases, and 1 with no value). Over amorphous materials of all sorts, they were 1% high and 2% for 50 bond lengths, and 1% high and 13% for 53 coordination numbers. No formation energy or thermal conductivity was compared.", "properties": {"density": {"bar": "met", "least_change_taken_as_resolved": "12%"}, "Young's modulus": {"bar": "missed, with an error in a change of 21% (23% among films), against a bar of 11% and 64% for predicting no change", "least_change_taken_as_resolved": "26%"}, "refractive index": {"bar": "missed, with an error in a change of 4.1% among films, against a bar of 3.5% and 19% for predicting no change", "least_change_taken_as_resolved": "7%"}, "dielectric constant κ": {"bar": "missed, with an error in a change of 37% (45% among films), against a bar of 15% and 90% for predicting no change", "least_change_taken_as_resolved": "57%"}, "Tauc gap": {"bar": "missed, with an error in a change of 23%, against a bar of 9% and 39% for predicting no change", "least_change_taken_as_resolved": "26%"}, "mean bond length": {"bar": "missed, with an error in a change of 2.7% among films, against a bar of 2% and 22% for predicting no change", "least_change_taken_as_resolved": "4%"}, "mean coordination number": {"bar": "missed, with an error in a change of 13% (15% among films), against a bar of 10% and 69% for predicting no change", "least_change_taken_as_resolved": "17%"}}}, "atoms_in_the_cell": {"Al": 2, "O": 67, "Si": 7, "Ta": 20}, "density_g_per_cm3": 6.081, "youngs_modulus_gpa": 75.566, "mean_coordination": 4.931, "mean_bond_length_angstrom": 1.869, "formation_energy_ev_per_atom": -2.991, "static_dielectric_constant": 14.1, "refractive_index": 1.928, "tauc_gap_ev": 4.868, "bulk_modulus_gpa": 51.951, "shear_modulus_gpa": 30.044, "electronic_dielectric_constant": 3.588, "hse06_gap_between_levels_at_gamma_ev": 4.996, "failures": [], "structure_from_the_learned_potential": {"cubic_cell_side_angstrom": 11.088, "positions_angstrom": {"Al": [[6.015, 2.834, 8.671], [0.889, 6.726, 10.613]], "O": [[0.932, 5.127, 5.669], [8.739, 3.641, 3.592], [9.237, 6.119, 4.588], [8.104, 8.013, 9.545], [2.718, 0.599, 10.543], [8.65, 4.274, 6.253], [3.981, 5.398, 5.232], [6.507, 8.879, 0.35], [8.223, 1.099, 4.057], [6.678, 1.588, 7.632], [3.842, 6.803, 2.522], [8.377, 5.602, 8.662], [11.03, 5.416, 2.989], [0.569, 0.659, 9.203], [0.245, 3.95, 8.156], [3.707, 0.248, 7.462], [9.201, 2.023, 1.215], [4.954, 1.867, 0.844], [7.923, 0.155, 9.781], [6.797, 5.2, 5.009], [8.616, 4.39, 0.498], [6.541, 6.36, 10.76], [4.902, 4.167, 2.992], [1.128, 10.26, 6.684], [1.646, 7.096, 3.8], [6.921, 2.575, 10.196], [2.917, 9.472, 9.295], [8.628, 7.489, 1.449], [6.36, 10.415, 5.315], [9.748, 2.601, 9.763], [2.352, 4.075, 3.624], [6.947, 7.235, 6.87], [10.238, 6.611, 10.36], [9.409, 1.389, 7.4], [1.684, 5.95, 9.297], [5.306, 8.177, 9.257], [9.139, 9.968, 7.049], [9.578, 9.972, 0.983], [10.03, 7.354, 7.791], [2.005, 3.349, 9.89], [0.835, 10.776, 0.829], [0.016, 3.739, 0.597], [11.004, 8.097, 5.556], [2.757, 4.275, 7.524], [5.587, 7.672, 4.53], [2.779, 3.246, 1.388], [2.868, 9.397, 2.235], [0.191, 9.244, 9.032], [5.064, 10.291, 2.94], [10.521, 0.191, 3.036], [6.016, 4.358, 7.828], [1.175, 1.88, 6.741], [7.146, 0.193, 1.529], [1.511, 8.301, 0.11], [0.303, 8.732, 2.464], [2.98, 10.658, 4.656], [5.438, 1.69, 3.699], [0.197, 2.769, 3.089], [3.047, 0.953, 2.564], [5.295, 11.018, 9.913], [6.681, 5.876, 2.5], [1.532, 6.008, 1.092], [3.267, 2.398, 5.14], [4.441, 2.599, 9.342], [4.345, 8.807, 6.833], [7.68, 9.491, 3.293], [6.515, 9.912, 7.722]], "Si": [[6.591, 7.898, 10.14], [3.503, 10.59, 3.104], [1.669, 4.462, 8.748], [10.913, 10.176, 1.925], [9.66, 3.184, 0.135], [8.356, 4.742, 4.687], [9.261, 6.902, 9.126]], "Ta": [[6.392, 1.005, 11.016], [3.806, 2.644, 3.127], [7.329, 5.373, 7.094], [10.89, 2.073, 8.257], [1.377, 10.216, 10.188], [7.734, 5.934, 1.037], [2.004, 7.754, 2.075], [10.713, 9.056, 7.189], [2.645, 4.202, 5.651], [5.06, 5.991, 3.644], [1.073, 4.234, 2.085], [9.61, 1.926, 3.029], [3.319, 2.285, 10.771], [7.939, 9.333, 1.521], [7.882, 0.219, 7.961], [5.986, 8.681, 6.055], [4.568, 9.854, 8.563], [0.061, 6.427, 4.652], [2.367, 0.477, 6.224], [6.578, 0.186, 3.667]]}}, "structure_relaxed_by_dft": {"cubic_cell_side_angstrom": 11.05, "positions_angstrom": {"Al": [[6.021, 2.83, 8.648], [0.873, 6.734, 10.602]], "O": [[0.855, 5.038, 5.621], [8.604, 3.675, 3.453], [9.14, 6.095, 4.591], [8.059, 7.98, 9.51], [2.734, 0.587, 10.51], [8.575, 4.174, 6.176], [3.874, 5.22, 5.186], [6.501, 8.873, 0.39], [8.204, 1.143, 4.133], [6.7, 1.619, 7.576], [3.802, 6.757, 2.546], [8.413, 5.569, 8.607], [10.926, 5.388, 2.954], [0.679, 0.748, 9.104], [0.254, 4.033, 8.139], [3.692, 0.222, 7.431], [9.135, 1.983, 1.164], [4.949, 1.86, 0.834], [7.919, 0.163, 9.723], [6.701, 5.163, 4.999], [8.603, 4.366, 0.437], [6.547, 6.335, 10.812], [4.864, 4.155, 2.881], [1.023, 10.413, 6.59], [1.621, 7.022, 3.79], [6.907, 2.557, 10.175], [2.876, 9.409, 9.255], [8.61, 7.439, 1.514], [6.332, 10.428, 5.361], [9.735, 2.592, 9.682], [2.293, 3.929, 3.627], [6.961, 7.211, 6.848], [10.197, 6.612, 10.347], [9.46, 1.346, 7.342], [1.707, 6.004, 9.293], [5.271, 8.121, 9.293], [9.031, 9.905, 6.917], [9.55, 9.887, 0.966], [10.022, 7.387, 7.774], [2.02, 3.371, 9.843], [0.809, 10.791, 0.814], [0.029, 3.67, 0.595], [10.988, 8.074, 5.518], [2.786, 4.357, 7.517], [5.514, 7.624, 4.546], [2.757, 3.24, 1.363], [2.895, 9.354, 2.204], [0.145, 9.327, 8.962], [5.093, 10.24, 2.955], [10.435, 0.192, 3.009], [6.007, 4.376, 7.856], [1.32, 2.124, 6.639], [7.153, 0.195, 1.58], [1.481, 8.303, 0.131], [0.327, 8.722, 2.495], [3.005, 10.581, 4.645], [5.441, 1.696, 3.673], [0.127, 2.773, 3.103], [3.052, 0.925, 2.524], [5.288, 10.949, 9.912], [6.632, 5.876, 2.554], [1.505, 5.978, 1.095], [3.301, 2.278, 5.09], [4.442, 2.556, 9.275], [4.353, 8.728, 6.843], [7.7, 9.47, 3.374], [6.481, 9.881, 7.743]], "Si": [[6.573, 7.858, 10.164], [3.526, 10.533, 3.087], [1.691, 4.522, 8.733], [10.878, 10.142, 1.911], [9.626, 3.149, 0.107], [8.257, 4.706, 4.631], [9.242, 6.898, 9.091]], "Ta": [[6.416, 0.967, 10.989], [3.811, 2.614, 3.081], [7.33, 5.342, 7.069], [10.903, 2.134, 8.194], [1.372, 10.207, 10.139], [7.732, 5.869, 1.12], [2.02, 7.712, 2.083], [10.66, 9.088, 7.101], [2.511, 4.02, 5.694], [4.996, 5.909, 3.705], [1.065, 4.214, 2.08], [9.533, 1.923, 2.997], [3.332, 2.281, 10.723], [7.927, 9.276, 1.586], [7.873, 0.221, 7.894], [5.992, 8.646, 6.033], [4.557, 9.778, 8.547], [0.016, 6.381, 4.625], [2.414, 0.546, 6.151], [6.589, 0.198, 3.696]]}}, "run_times": ["melt and quench on the learned potential PET-MAD-S 1.6 (with VASP's single points, to correct its pressure), 6 runs (96 to 103 atoms): 5,533 to 6,672 s each on 4 vCPUs (AMD EPYC).", "r²SCAN+rVV10 relaxation in VASP, 6 runs (96 to 103 atoms): 510 to 1,314 s each on 16 vCPUs (AMD EPYC, Intel Xeon).", "r²SCAN response to a field in VASP, 4 runs (96 to 103 atoms): 2,030 to 9,407 s each on 16 vCPUs (AMD EPYC).", "r²SCAN response to a field in VASP (again, by damped steps, as the Born charges had missed their sum rule), 2 runs (96 to 102 atoms): 2,034 to 5,039 s each on 16 vCPUs (AMD EPYC, Intel Xeon).", "r²SCAN+rVV10 force constants in VASP, 4 runs (96 to 103 atoms): 769 to 1,245 s each on 16 vCPUs (AMD EPYC).", "r²SCAN+rVV10 elastic constants in VASP, 6 runs (96 to 103 atoms): 838 to 1,380 s each on 16 vCPUs (AMD EPYC, Intel Xeon).", "HSE06 levels in VASP, 4 runs (96 to 103 atoms): 175 to 317 s each on 16 vCPUs (AMD EPYC, Intel Xeon).", "r²SCAN optical spectrum in VASP, 4 runs (96 to 103 atoms): 444 to 958 s each on 16 vCPUs (AMD EPYC, Intel Xeon)."]}